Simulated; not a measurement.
{"material": "amorphous Al₃₉B₂₂Ca₂₀Si₁₉ oxide", "family": "silicate glasses and oxynitrides", "design": {"base": "Al", "second": "Si", "second_percent": 19, "third": "Ca", "third_percent": 20, "fourth": "B", "fourth_percent": 22, "nitrogen": 0}, "nominal_atomic_percent": {"Al": 15.63, "B": 8.82, "Ca": 8.02, "O": 59.92, "Si": 7.62}, "method": "One cell of this glass, which learned potentials quenched from the melt and DFT then relaxed. One cell's values scatter about the glass's. Springs kept the hot anions from pairing. So fast a quench leaves more disorder than a real glass has, and the composition may really crystallise or unmix. VASP then calculated the cells in r²SCAN+rVV10 at one k-point, without spin. A learned potential proposes how the ions follow a strain or a field, and directions in which it slides are pinned. That can leave one cell's modulus a fifth too high. The moduli are Voigt's averages, an upper bound. Neighbours are counted within 1.32 times the cation's usual distance to its three nearest anions, and their means are over the cations. The mean bond length averages each kind of bond's median. The formation energy is from the elements' crystals and molecules, with no correction. The electrons' responses are plain r²SCAN's. The spectrum is of independent electrons on a finer mesh, with the empty bands raised by HSE06's shift. Tauc's line is fitted where α is 30,000 to 200,000 per cm, and no gap is given where it ends well below the cells' lowest transitions. The index is at 633 nm, from ε∞ in a finite field, with that spectrum's dispersion.", "check_against_measurements": {"summary": "Against measurements on dense films and bulk glasses of oxides and oxynitrides, this method's mean error, and its root-mean-square error in a change, were: density 1% low and 5% (45 cases); Young's modulus 18% low and 21% (29 cases); index 1% high and 3% (34 cases); dielectric constant κ 3% low and 37% (76 cases); Tauc gap 13% low and 23% (31 cases, and 1 with no value). Over amorphous materials of all sorts, they were 1% high and 2% for 50 bond lengths, and 1% high and 13% for 53 coordination numbers. No formation energy or thermal conductivity was compared.", "properties": {"density": {"bar": "met", "least_change_taken_as_resolved": "12%"}, "Young's modulus": {"bar": "missed, with an error in a change of 21% (23% among films), against a bar of 11% and 64% for predicting no change", "least_change_taken_as_resolved": "26%"}, "refractive index": {"bar": "missed, with an error in a change of 4.1% among films, against a bar of 3.5% and 19% for predicting no change", "least_change_taken_as_resolved": "7%"}, "dielectric constant κ": {"bar": "missed, with an error in a change of 37% (45% among films), against a bar of 15% and 90% for predicting no change", "least_change_taken_as_resolved": "57%"}, "Tauc gap": {"bar": "missed, with an error in a change of 23%, against a bar of 9% and 39% for predicting no change", "least_change_taken_as_resolved": "26%"}, "mean bond length": {"bar": "missed, with an error in a change of 2.7% among films, against a bar of 2% and 22% for predicting no change", "least_change_taken_as_resolved": "4%"}, "mean coordination number": {"bar": "missed, with an error in a change of 13% (15% among films), against a bar of 10% and 69% for predicting no change", "least_change_taken_as_resolved": "17%"}}}, "atoms_in_the_cell": {"Al": 15, "B": 9, "Ca": 8, "O": 60, "Si": 8}, "density_g_per_cm3": 2.739, "mean_coordination": 4.4, "mean_bond_length_angstrom": 1.868, "formation_energy_ev_per_atom": -3.069, "static_dielectric_constant": 7.585, "refractive_index": 1.611, "tauc_gap_ev": 6.602, "electronic_dielectric_constant": 2.559, "hse06_gap_between_levels_at_gamma_ev": 5.932, "failures": ["It gave no elastic constants. They came out unstable, which this method's noise can cause."], "structure_from_the_learned_potential": {"cubic_cell_side_angstrom": 10.703, "positions_angstrom": {"Al": [[5.277, 2.859, 6.007], [6.01, 4.255, 1.177], [4.951, 1.638, 0.178], [10.486, 0.419, 1.536], [5.178, 1.644, 3.133], [6.159, 7.302, 8.992], [3.384, 7.233, 4.596], [2.094, 1.268, 9.598], [9.52, 6.513, 7.575], [0.881, 8.307, 3.187], [1.264, 9.338, 0.249], [0.458, 3.233, 0.15], [4.412, 0.555, 7.998], [10.236, 3.01, 3.188], [3.418, 4.107, 3.923]], "B": [[7.637, 3.442, 2.486], [7.299, 8.056, 6.903], [7.249, 7.89, 0.951], [4.866, 8.934, 6.476], [4.669, 6.365, 2.787], [7.323, 0.131, 8.487], [5.298, 10.556, 4.566], [4.838, 5.136, 7.48], [3.488, 7.943, 10.205]], "Ca": [[3.368, 4.665, 9.979], [7.905, 4.536, 5.742], [3.549, 9.736, 2.42], [10.539, 10.403, 7.993], [2.291, 1.471, 5.83], [9.241, 6.143, 0.668], [2.002, 8.68, 6.591], [7.973, 9.503, 3.248]], "O": [[7.8, 4.366, 1.455], [3.432, 4.913, 7.594], [0.853, 0.329, 10.596], [6.284, 0.351, 3.698], [5.442, 5.74, 8.514], [9.359, 6.197, 5.722], [8.951, 4.838, 7.831], [9.546, 2.706, 6.747], [2.489, 4.272, 2.463], [10.581, 2.262, 1.57], [5.632, 9.648, 5.473], [4.208, 1.94, 6.952], [2.48, 3.8, 5.36], [4.061, 0.39, 4.294], [9.872, 0.189, 3.213], [1.231, 8.838, 8.917], [4.2, 7.783, 6.018], [8.926, 10.554, 0.92], [4.46, 7.682, 2.968], [1.366, 6.761, 2.515], [2.069, 6.343, 5.788], [6.125, 0.505, 8.158], [2.967, 8.905, 0.331], [4.258, 1.208, 1.725], [4.679, 2.924, 4.303], [10.014, 8.283, 4.046], [10.273, 8.167, 6.842], [0.236, 7.853, 0.239], [8.008, 7.502, 1.989], [7.005, 2.402, 6.092], [8.488, 3.153, 3.489], [3.95, 9.767, 7.225], [2.256, 8.563, 4.231], [7.196, 7.15, 10.484], [0.318, 2.072, 4.447], [1.002, 9.681, 2.003], [0.597, 4.907, 0.736], [0.008, 6.351, 8.859], [6.337, 2.946, 2.429], [5.148, 5.659, 1.735], [7.912, 8.356, 5.693], [10.677, 4.668, 3.226], [2.554, 6.868, 9.836], [4.185, 5.69, 3.962], [6.061, 8.398, 7.387], [2.054, 2.862, 10.29], [8.859, 0.598, 5.403], [6.695, 9.197, 1.049], [3.858, 0.919, 9.655], [4.725, 7.952, 9.783], [8.416, 0.758, 7.889], [7.703, 9.877, 9.402], [1.678, 0.938, 7.963], [0.64, 10.503, 5.649], [5.111, 3.411, 10.681], [7.889, 7.259, 7.862], [6.591, 1.015, 0.219], [10.214, 3.109, 9.38], [0.869, 4.304, 7.328], [5.534, 4.566, 6.437]], "Si": [[0.977, 7.372, 9.577], [10.348, 0.605, 4.686], [2.154, 4.901, 6.498], [9.489, 7.783, 5.465], [1.159, 5.194, 2.277], [8.342, 1.629, 6.513], [7.48, 10.405, 0.246], [10.136, 3.738, 7.914]]}}, "structure_relaxed_by_dft": {"cubic_cell_side_angstrom": 10.676, "positions_angstrom": {"Al": [[5.261, 2.862, 5.999], [6.012, 4.248, 1.139], [4.93, 1.635, 0.17], [10.456, 0.426, 1.528], [5.169, 1.657, 3.119], [6.157, 7.285, 8.981], [3.372, 7.216, 4.572], [2.084, 1.28, 9.565], [9.502, 6.487, 7.568], [0.894, 8.298, 3.171], [1.257, 9.33, 0.234], [0.457, 3.231, 0.154], [4.391, 0.55, 7.975], [10.22, 3.012, 3.192], [3.413, 4.092, 3.903]], "B": [[7.629, 3.432, 2.469], [7.285, 8.037, 6.886], [7.218, 7.854, 0.984], [4.858, 8.894, 6.457], [4.665, 6.36, 2.754], [7.292, 0.106, 8.467], [5.284, 10.534, 4.555], [4.815, 5.144, 7.464], [3.498, 7.946, 10.19]], "Ca": [[3.369, 4.666, 9.958], [7.886, 4.525, 5.732], [3.538, 9.727, 2.419], [10.517, 10.376, 7.976], [2.283, 1.452, 5.815], [9.213, 6.145, 0.681], [2.003, 8.653, 6.576], [7.94, 9.475, 3.278]], "O": [[7.804, 4.348, 1.425], [3.404, 4.925, 7.57], [0.845, 0.349, 10.566], [6.27, 0.361, 3.68], [5.417, 5.73, 8.514], [9.341, 6.175, 5.712], [8.919, 4.818, 7.82], [9.518, 2.685, 6.731], [2.485, 4.24, 2.441], [10.56, 2.268, 1.576], [5.625, 9.605, 5.44], [4.19, 1.945, 6.944], [2.478, 3.785, 5.339], [4.049, 0.409, 4.294], [9.833, 0.185, 3.196], [1.228, 8.818, 8.93], [4.191, 7.74, 6.002], [8.913, 10.517, 0.894], [4.468, 7.68, 2.95], [1.406, 6.751, 2.511], [2.045, 6.332, 5.745], [6.099, 0.485, 8.124], [2.965, 8.905, 0.341], [4.235, 1.223, 1.72], [4.687, 2.93, 4.293], [10.009, 8.258, 4.032], [10.256, 8.139, 6.842], [0.229, 7.83, 0.263], [7.972, 7.46, 2.027], [6.976, 2.391, 6.085], [8.469, 3.151, 3.486], [3.932, 9.745, 7.188], [2.265, 8.565, 4.213], [7.173, 7.12, 10.483], [0.321, 2.06, 4.442], [1.0, 9.674, 1.993], [0.588, 4.909, 0.731], [0.018, 6.32, 8.846], [6.321, 2.943, 2.403], [5.15, 5.647, 1.706], [7.911, 8.341, 5.68], [10.662, 4.672, 3.232], [2.562, 6.852, 9.84], [4.164, 5.681, 3.926], [6.041, 8.374, 7.366], [2.053, 2.873, 10.256], [8.824, 0.583, 5.381], [6.676, 9.17, 1.08], [3.84, 0.912, 9.628], [4.733, 7.967, 9.755], [8.393, 0.727, 7.871], [7.656, 9.817, 9.385], [1.663, 0.941, 7.934], [0.627, 10.459, 5.638], [5.105, 3.398, 10.625], [7.873, 7.24, 7.853], [6.563, 1.004, 0.215], [10.185, 3.085, 9.364], [0.852, 4.294, 7.297], [5.513, 4.567, 6.422]], "Si": [[0.98, 7.337, 9.579], [10.317, 0.592, 4.67], [2.135, 4.893, 6.468], [9.486, 7.761, 5.452], [1.165, 5.188, 2.268], [8.31, 1.609, 6.5], [7.453, 10.366, 0.253], [10.105, 3.716, 7.897]]}}, "run_times": ["melt and quench on the learned potential PET-MAD-S 1.6 (with VASP's single points, to correct its pressure), 6 runs (97 to 100 atoms): 5,934 to 7,610 s each on 4 vCPUs (AMD EPYC).", "r²SCAN+rVV10 relaxation in VASP, 6 runs (97 to 100 atoms): 254 to 768 s each on 16 vCPUs (AMD EPYC).", "r²SCAN response to a field in VASP, 4 runs (97 to 100 atoms): 621 to 1,123 s each on 16 vCPUs (AMD EPYC, Intel Xeon).", "r²SCAN+rVV10 force constants in VASP, 4 runs (97 to 100 atoms): 393 to 502 s each on 16 vCPUs (AMD EPYC, Intel Xeon).", "r²SCAN+rVV10 elastic constants in VASP, 5 runs (97 to 100 atoms): 526 to 693 s each on 16 vCPUs (AMD EPYC).", "HSE06 levels in VASP, 4 runs (97 to 100 atoms): 110 to 149 s each on 16 vCPUs (AMD EPYC).", "r²SCAN optical spectrum in VASP, 4 runs (97 to 100 atoms): 405 to 576 s each on 16 vCPUs (AMD EPYC, Intel Xeon).", "r²SCAN+rVV10 elastic constants in VASP, with no result: 554 s on 16 vCPUs (AMD EPYC)."]}